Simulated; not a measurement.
{"material": "amorphous SiO₂/largely crystalline HfO₂ with an oxide layer of Pm", "family": "dipole layers between amorphous silica and largely crystalline hafnia", "design": {"dopant": "Pm", "codopant": null, "share": 50}, "added_cations_1e14_per_cm2": {"Pm": 7.26}, "method": "Learned potentials made this structure. NEP89 quenched the two films, and PET-MAD relaxed them, and then, with every mass set to 25 u, melted the middle of the stack at 5000 K, held it at 3200 K for 4.5 ps, cooled it to 1400 K in 9 ps and then to 100 K, and relaxed it. r²SCAN in our DFT code at 500 eV (PAW, Γ point, dipole correction) then relaxed it for up to 12 steps, towards 0.12 eV/Å. Atoms tagged 0 stayed where the potentials put them, and those tagged 2 moved as one body. The undoped stacks' and crystalline oxides' values were calculated beforehand in our DFT code, with the same PAW files. A threshold shift is the vacuum step of a blank, which is the same stack with a layer of HfO₂, less this stack's. The learned potential is poor for open 4f shells, so it melted La in place of Pm, and only the DFT relaxation tells the two apart. There Pm is trivalent, with its 4f electrons held in the core, so their levels are left out of the gap.", "check_against_measurements": "This method missed its check: for six elements, differences between mean shifts were 0.32 V off, where 0.25 was allowed and predicting no change gives 0.44. That supports a large change's direction, and not its size. The other quantities are unchecked. No measured shift was compared for Pm.", "limits": "There is no silicon channel, gate metal or fixed charge, and the layer was put at the interface by hand. The potentials have no explicit long-range electrostatics. PET-MAD's energies favour large dipoles more than r²SCAN's do, so it probably exaggerates differences between layers. The slab's free faces can set its gap. The melt's height is fixed by an assumed volume for each oxide, which the added thickness mostly repeats.", "note": "This is one small glass. Its step scatters from glass to glass by 0.6 to 1.2 V, depending on the layer, so only the mean of many is a prediction. A state's shares are as our DFT code divides it among the atoms, and another division would give other shares.", "caution": "Some of these results are doubtful; see the notes after them.", "zero_of_the_shifts": "The blank only adds HfO₂ to HfO₂, which should shift nothing, yet its vacuum step lies 0.26 ± 0.05 V from that of the stack with no layer, for an unknown cause. So the zero of these shifts is unsure by about that much, and those from the blank were mostly more negative than the measured ones.", "threshold_shift_of_all_cells_V": {"mean": -0.532, "standard_error": 0.08, "cells": 127, "mean_from_the_stack_with_no_layer": -0.267}, "r2SCAN": {"vacuum_step_hafnia_less_silica_eV": -2.052, "slab_gap_eV": 3.162, "highest_filled_state_shares": {"O": 0.95, "Si": 0.01, "Hf": 0.0, "Pm": 0.04}, "lowest_empty_state_shares": {"O": 0.4, "Si": 0.0, "Hf": 0.6, "Pm": 0.0}, "threshold_shift_V": 1.046, "largest_force_left_eV_per_angstrom": 0.334, "dopants": {"Pm": {"effective_coordination_number": 5.86, "oxygen_bond_angstrom": 2.414, "share_of_its_oxygens_on_Si": 0.55, "share_of_its_oxygens_on_Hf": 0.48}}, "Si_O_Si_bridges": 40, "oxygens_on_one_Si": 16, "O_O_bonds": 0}, "structure_from_the_learned_potentials": {"cell_angstrom": [10.5, 10.5, 29.0], "elements": "O Si O Si O O O O O O Si O Si O O O O Si O Si O O O Si O O Si O O O O Si Si Si O O Si O Si O O O O O O O Si Si Si O Si O Si Si O Si O O O O Si O Si Si O O O O O O Si O O Hf O O Hf Hf Hf Hf O Hf O O Hf O Hf Hf Hf Hf O Hf O O O Hf O O Hf Hf O O O O O O O O O O O Hf Hf O O O O O Hf O Hf Hf O Hf Hf O O O Hf O O O O O O O Hf O O O O O O O O O Pm O Pm O Pm Pm Pm Pm O O O O Pm O Pm O O O", "tags": "01110011101001001010010001100110000011100011000111010000011110111111101121121222211212222111122112211222212212121121222121121112222112111112121111111111111111111111", "positions_angstrom": [[3.092, 1.121, 7.498], [0.47, 9.453, 10.321], [5.481, 5.884, 9.34], [6.507, 8.435, 11.062], [2.183, 6.984, 5.707], [3.866, 6.94, 7.748], [1.986, 2.132, 9.634], [10.02, 8.434, 9.473], [3.483, 1.454, 11.893], [9.058, 6.115, 8.416], [6.665, 4.083, 14.591], [5.565, 9.463, 7.34], [1.804, 0.98, 8.464], [2.48, 6.483, 12.334], [3.583, 2.873, 5.684], [0.832, 9.074, 6.346], [9.401, 2.643, 10.23], [8.568, 6.41, 6.906], [1.65, 10.11, 9.404], [7.041, 9.083, 7.902], [3.903, 4.361, 7.981], [0.802, 2.148, 11.987], [1.005, 6.893, 8.019], [4.42, 4.039, 6.467], [9.868, 6.897, 6.016], [6.99, 6.86, 11.202], [6.962, 9.418, 13.839], [9.535, 0.22, 5.338], [8.294, 2.97, 7.967], [1.092, 8.531, 11.553], [4.972, 8.638, 11.501], [8.001, 0.454, 5.87], [0.483, 0.132, 6.072], [3.167, 1.306, 5.893], [6.786, 10.088, 5.132], [8.024, 4.979, 6.283], [3.301, 5.309, 11.525], [1.48, 4.526, 14.232], [0.241, 2.608, 16.616], [7.524, 7.674, 7.148], [7.779, 2.079, 5.692], [0.487, 0.898, 7.519], [6.935, 8.929, 9.534], [0.279, 6.214, 10.578], [7.997, 10.326, 7.399], [5.934, 3.531, 6.674], [3.774, 6.914, 6.103], [7.92, 2.932, 9.593], [2.284, 2.312, 11.244], [7.524, 3.027, 15.507], [7.532, 3.424, 6.615], [5.433, 3.164, 13.987], [3.947, 5.738, 8.854], [5.308, 9.598, 5.743], [4.627, 8.132, 5.392], [0.841, 7.464, 6.495], [4.285, 0.281, 5.326], [6.865, 1.813, 10.052], [7.366, 9.272, 12.237], [10.033, 0.111, 10.935], [9.805, 1.63, 11.45], [4.343, 5.45, 5.639], [10.324, 6.858, 9.15], [6.253, 5.519, 10.704], [7.287, 4.308, 10.357], [4.933, 5.165, 11.709], [2.66, 3.852, 11.728], [2.905, 5.758, 10.023], [1.044, 1.843, 15.444], [1.712, 0.873, 5.261], [0.86, 6.932, 11.96], [8.781, 1.888, 12.649], [3.84, 3.06, 21.861], [5.36, 7.065, 15.992], [4.652, 6.496, 17.967], [9.04, 8.306, 23.816], [3.534, 8.482, 18.417], [10.337, 3.055, 23.444], [2.426, 8.307, 22.343], [5.089, 3.055, 23.445], [6.56, 10.055, 22.053], [8.615, 1.291, 18.718], [1.659, 8.718, 14.715], [9.089, 6.554, 21.858], [0.785, 10.022, 19.744], [9.04, 1.308, 23.815], [10.337, 6.554, 23.443], [10.338, 10.054, 23.444], [7.674, 1.305, 22.34], [3.342, 4.962, 18.462], [4.846, 5.009, 19.923], [5.901, 3.232, 19.878], [7.271, 4.792, 20.119], [9.089, 10.054, 21.858], [3.791, 8.308, 23.819], [8.936, 8.046, 18.354], [2.187, 8.385, 20.227], [3.79, 4.812, 23.82], [2.424, 4.808, 22.344], [6.131, 6.585, 19.631], [4.956, 8.25, 19.836], [0.981, 4.806, 23.866], [3.79, 1.308, 23.818], [9.04, 4.807, 23.816], [1.312, 6.557, 22.055], [9.779, 10.025, 18.264], [9.09, 3.056, 21.857], [6.234, 8.304, 23.864], [2.07, 1.335, 20.168], [6.562, 3.055, 22.055], [4.086, 2.97, 18.858], [5.088, 10.054, 23.445], [3.144, 1.334, 18.135], [10.067, 1.143, 20.151], [6.233, 1.305, 23.866], [3.773, 6.813, 14.919], [1.311, 3.056, 22.056], [1.312, 10.057, 22.056], [7.675, 4.805, 22.34], [7.448, 8.291, 20.161], [2.424, 1.307, 22.344], [0.869, 6.685, 19.83], [10.211, 8.318, 19.993], [7.674, 8.306, 22.34], [6.157, 9.946, 19.827], [2.966, 4.517, 16.628], [7.054, 1.317, 20.291], [3.84, 10.057, 21.86], [5.088, 6.555, 23.444], [6.56, 6.555, 22.053], [3.84, 6.558, 21.86], [8.098, 9.974, 14.838], [7.214, 10.285, 18.154], [0.982, 8.306, 23.868], [10.229, 4.109, 16.248], [4.483, 0.082, 18.938], [0.591, 2.885, 19.946], [6.196, 8.105, 14.444], [1.775, 4.734, 20.045], [0.982, 1.305, 23.868], [4.567, 8.806, 16.768], [6.233, 4.804, 23.866], [7.226, 6.881, 17.924], [9.42, 3.258, 18.998], [2.133, 6.777, 18.234], [5.757, 0.078, 13.878], [5.935, 1.668, 12.084], [9.801, 6.192, 18.734], [6.328, 1.096, 16.112], [9.414, 1.661, 16.877], [9.817, 3.996, 13.595], [3.652, 8.701, 13.486], [8.231, 4.615, 17.465], [3.078, 3.113, 14.744], [10.496, 6.503, 13.215], [6.874, 2.715, 18.197], [7.645, 4.688, 13.48], [2.03, 9.99, 18.09], [1.397, 6.427, 15.498], [4.022, 1.51, 16.383], [10.384, 9.92, 15.669], [1.263, 2.537, 17.974], [6.232, 5.222, 15.704], [9.855, 7.878, 16.597]]}, "structure_after_r2SCAN": {"cell_angstrom": [10.5, 10.5, 29.0], "elements": "O Si O Si O O O O O O Si O Si O O O O Si O Si O O O Si O O Si O O O O Si Si Si O O Si O Si O O O O O O O Si Si Si O Si O Si Si O Si O O O O Si O Si Si O O O O O O Si O O Hf O O Hf Hf Hf Hf O Hf O O Hf O Hf Hf Hf Hf O Hf O O O Hf O O Hf Hf O O O O O O O O O O O Hf Hf O O O O O Hf O Hf Hf O Hf Hf O O O Hf O O O O O O O Hf O O O O O O O O O Pm O Pm O Pm Pm Pm Pm O O O O Pm O Pm O O O", "tags": "01110011101001001010010001100110000011100011000111010000011110111111101121121222211212222111122112211222212212121121222121121112222112111112121111111111111111111111", "positions_angstrom": [[3.092, 1.121, 7.498], [0.475, 9.442, 10.257], [5.45, 5.92, 9.382], [6.632, 8.451, 11.006], [2.183, 6.984, 5.707], [3.866, 6.94, 7.748], [2.004, 2.167, 9.566], [10.014, 8.448, 9.401], [3.366, 1.338, 11.865], [9.058, 6.115, 8.416], [6.838, 3.838, 14.034], [5.565, 9.463, 7.34], [1.804, 0.98, 8.464], [2.457, 6.479, 12.277], [3.583, 2.873, 5.684], [0.832, 9.074, 6.346], [9.322, 2.653, 10.254], [8.568, 6.41, 6.906], [1.694, 10.106, 9.391], [7.041, 9.083, 7.902], [3.903, 4.361, 7.981], [0.802, 2.256, 11.863], [1.005, 6.893, 8.019], [4.42, 4.039, 6.467], [9.868, 6.897, 6.016], [6.968, 6.874, 11.182], [7.208, 9.201, 13.694], [9.535, 0.22, 5.338], [8.294, 2.97, 7.967], [1.038, 8.522, 11.5], [5.172, 9.03, 11.435], [8.001, 0.454, 5.87], [0.483, 0.132, 6.072], [3.167, 1.306, 5.893], [6.786, 10.088, 5.132], [8.024, 4.979, 6.283], [3.32, 5.318, 11.501], [1.587, 4.292, 13.818], [0.47, 2.37, 16.078], [7.524, 7.674, 7.148], [7.779, 2.079, 5.692], [0.487, 0.898, 7.519], [7.021, 8.948, 9.506], [0.257, 6.205, 10.545], [7.997, 10.326, 7.399], [5.934, 3.531, 6.674], [3.774, 6.914, 6.103], [7.856, 2.93, 9.58], [2.279, 2.313, 11.158], [7.94, 3.007, 14.95], [7.532, 3.424, 6.615], [5.714, 2.693, 13.586], [3.947, 5.738, 8.854], [5.308, 9.598, 5.743], [4.627, 8.132, 5.392], [0.841, 7.464, 6.495], [4.285, 0.281, 5.326], [6.799, 1.796, 10.013], [7.64, 9.19, 12.106], [10.064, 0.13, 10.833], [9.823, 1.613, 11.396], [4.343, 5.45, 5.639], [10.314, 6.863, 9.126], [6.254, 5.504, 10.722], [7.245, 4.331, 10.215], [4.936, 5.271, 11.754], [2.886, 3.768, 11.615], [2.878, 5.734, 10.002], [1.398, 1.58, 15.017], [1.712, 0.873, 5.261], [0.858, 6.932, 11.903], [8.957, 1.781, 12.704], [3.983, 2.782, 21.204], [5.586, 6.658, 15.544], [4.766, 6.24, 17.442], [9.183, 8.029, 23.158], [3.639, 8.233, 17.786], [10.48, 2.778, 22.787], [2.569, 8.03, 21.686], [5.232, 2.778, 22.788], [6.704, 9.778, 21.396], [8.762, 1.016, 18.088], [1.882, 8.552, 14.46], [9.232, 6.277, 21.201], [0.905, 9.744, 19.122], [9.183, 1.031, 23.158], [10.48, 6.277, 22.786], [10.481, 9.777, 22.787], [7.817, 1.028, 21.683], [3.488, 4.65, 17.884], [5.006, 4.707, 19.331], [6.068, 2.948, 19.23], [7.433, 4.525, 19.462], [9.232, 9.777, 21.201], [3.934, 8.031, 23.162], [9.081, 7.712, 17.742], [2.327, 8.114, 19.571], [3.934, 4.535, 23.163], [2.568, 4.531, 21.687], [6.247, 6.307, 19.021], [5.098, 7.988, 19.19], [1.124, 4.528, 23.209], [3.934, 1.031, 23.161], [9.184, 4.53, 23.159], [1.455, 6.28, 21.398], [9.834, 9.716, 17.693], [9.234, 2.778, 21.2], [6.377, 8.027, 23.207], [2.194, 1.038, 19.55], [6.705, 2.778, 21.398], [4.254, 2.65, 18.274], [5.231, 9.777, 22.788], [3.287, 1.072, 17.441], [10.199, 0.862, 19.524], [6.376, 1.028, 23.209], [3.984, 6.495, 14.458], [1.454, 2.778, 21.399], [1.455, 9.78, 21.398], [7.818, 4.528, 21.683], [7.577, 8.039, 19.497], [2.567, 1.03, 21.687], [1.01, 6.383, 19.171], [10.364, 8.009, 19.36], [7.817, 8.029, 21.684], [6.26, 9.694, 19.146], [3.198, 4.2, 16.071], [7.191, 1.054, 19.653], [3.983, 9.779, 21.203], [5.231, 6.277, 22.787], [6.704, 6.278, 21.396], [3.983, 6.281, 21.203], [8.312, 9.826, 14.671], [7.25, 10.133, 17.488], [1.126, 8.028, 23.211], [10.394, 3.86, 15.776], [4.526, -0.257, 18.3], [0.72, 2.601, 19.347], [6.544, 7.804, 14.186], [1.925, 4.454, 19.448], [1.126, 1.028, 23.211], [4.556, 8.489, 16.067], [6.376, 4.527, 23.209], [7.346, 6.554, 17.277], [9.55, 2.965, 18.39], [2.244, 6.471, 17.576], [5.922, -0.233, 13.758], [5.68, 0.984, 11.718], [9.91, 5.853, 18.154], [6.622, 1.136, 15.506], [9.689, 1.359, 16.305], [9.845, 3.883, 13.368], [3.927, 8.619, 13.644], [8.404, 4.329, 16.948], [3.236, 2.877, 14.212], [10.527, 6.448, 13.168], [7.035, 2.482, 17.544], [7.669, 4.632, 12.941], [2.082, 9.749, 17.424], [1.636, 6.188, 15.003], [4.268, 1.279, 15.781], [10.608, 9.672, 15.325], [1.461, 2.348, 17.443], [6.244, 4.806, 15.238], [10.104, 7.58, 16.087]]}, "notes_on_the_results": {"known_limit": "Where our DFT code holds a lanthanide's 4f shell in the core, it uses pslibrary's PAW files with an added f projector. That projector was set by agreement with VASP, so a repeat in VASP isn't wholly independent. "}, "run_times": ["melt and quench of 2 cells with the learned potential PET-MAD, 64 runs (164 atoms): 2,072 to 5,028 s each on 4 vCPUs (AMD EPYC, Intel Xeon).", "r²SCAN relaxation in our DFT code, 128 runs (164 atoms): 156 to 1,005 s each on 16 vCPUs (AMD EPYC, Intel Xeon).", "HSE06 single point in our DFT code, 4 runs (164 atoms): 430 to 716 s each on 16 vCPUs (AMD EPYC, Intel Xeon)."]}